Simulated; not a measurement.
{"formula": "Ta2Mo3", "space_group": "R-3m", "property": "optical response and colour of a metal", "method": {"name": "r²SCAN", "program": "dft", "known_error": "In our tests on 21 metals, its reflectance near 633 nm missed the measured one by 4 percentage points in the median, but by 19 to 28 in copper, TiN and AuAl₂, and in an earlier test by 38 in VN."}, "notes": ["The spectrum is that of independent particles, without local fields or spin–orbit coupling. The free electrons' damping isn't calculated, but taken as 0.1 eV. The transitions between bands are smeared by 0.1 eV, and their lifetimes, which would smooth peaks and dips, are left out.", "A reflectance is a flat surface's at normal incidence, and the colour is that of its mirror reflection in daylight. They and ε are means over polarisations. The film is free-standing and has that mean ε, and the sunlight is AM1.5G. The sphere is far smaller than the wavelength, and a value for a range is a mean over photon energy.", "The lowest plasmon is taken as the first energy at which ε₁ rises through zero with an ε₂ under 2, or under 5 if that zero is sharp. The strongest peak of energy loss can lie far higher. Over 8 eV ε₁ often grazes zero, so the plasmon can be many eV wide, and another zero could have counted. Its energy hasn't been tested against measurement."], "caution": "The crystal's structure or ground state is in some doubt; see the notes after the results.", "structure": {"cell": {"a": 4.512, "c": 14.009}, "sites": [["Ta", "6c", 0, 0, 0.3964], ["Mo", "3a", 0, 0, 0], ["Mo", "6c", 0, 0, 0.1954]], "relaxed_in": "r²SCAN", "starting_structure": "a calculated one from the Alexandria database"}, "values": {"unscreened_plasma_energy_of_free_electrons_eV": 6.26, "least_unscreened_plasma_energy_over_polarisations_eV": 5.77, "polarisation_of_plasmon_and_onset": "across c", "lowest_plasmon_eV": 10.9, "interband_onset_eV": null, "reflectance_percent": {"450 nm": 57, "550 nm": 56, "633 nm": 57, "650 nm": 57}, "permittivity_at_633_nm": {"ε1": 0.93, "ε2": 26}, "interband_ε2": {"0.5 eV": 59, "0.75 eV": 37, "1 eV": 44, "1.25 eV": 47, "1.5 eV": 33, "2 eV": 25, "3 eV": 25, "5 eV": 20}, "colour_CIELAB": {"L*": 80, "a*": 1, "b*": 0, "C*": 1}, "sunlight_absorbed_by_an_opaque_piece_percent": 36, "daylight_through_a_10_nm_film_percent": 17, "width_of_hyperbolic_range_eV": 0.0, "absorption_of_a_small_sphere_in_water_um2_per_um3": {"400 to 700 nm": 9.9, "700 to 1350 nm": 3.8}, "mean_interband_ε2_from_800_to_2500_nm": 42}, "ground_state": {"method": "r²SCAN", "program": "dft", "energy_above_hull_meV_per_atom": 14, "magnetic_order": "none"}, "notes_on_the_results": {"notes": ["The free electrons' plasma energy is 6.26 eV (6.5 across c and 5.8 along c). The plasmon is given for light polarised across c, where the crystal conducts best. That polarisation's ε₁ first rises through zero at 1.85 eV, but with an ε₂ of 25 that is too damped to count as a plasmon. The lowest zero that is sharp, or has little loss, is the plasmon at 10.90 eV.", "For light polarised across c, the ε₂ of the transitions between bands is already over 1 at 0.3 eV, the lowest energy that is looked at, so no onset is given. A clear window, in which it stays under 1 just above the plasmon, is looked for only where the plasmon lies under 5 eV.", "The absorption of a small sphere of it in water has no strong, clear peak between 0.5 and 5 eV, but rises to 26 μm² per μm³ by 5 eV. The sphere's plasmon needs ε₁ near −3.5 and a small ε₂.", "From 3.89 eV to 4.26 eV, ε₁ is negative for one polarisation and positive for another, and that is the widest of several such stretches. But to count as hyperbolic it has to be larger in size than ε₂ in both, and no such range is 0.05 eV wide. Within that stretch it comes nearest at 4.12 eV, where ε is 0.59 + 19i across c and −0.87 + 17i along c.", "The remaining notes are on the crystal's structure and ground state.", "The crystal lies 14 meV per atom above another structure of this formula, one from Alexandria in space group I4/mmm."]}, "run_times": {"this_property": ["r²SCAN single point with independent-particle optics (5 atoms, 800 k-points, 86 bands, k·p interpolation between the k-points): 91 s on 4 vCPUs (Intel Xeon)."]}}